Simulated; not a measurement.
{"series": "on bare Cu(111): W(CO)₆ loses one CO after another, the first as it arrives from the gas", "what_changes": "the number of ligands already lost", "about": "These values are gathered from the members' own records, and the series may have further members that aren't given here. A pair of members is compared in the methods that have both. The methods disagree on it if two put it in opposite orders, each by more than any stated margin, and it's otherwise too close to tell if one is within that margin. Signs are counted likewise. A percentage is null where the mean size is within the margin. Agreement between methods doesn't show that they're right.", "quantities": [{"quantity": "the barrier from the lowest earlier minimum on the surface to the saddle, in eV", "methods_and_checks": [{"for": ["0"], "about": "Plane-wave PAW DFT on slabs in the DFT code, with no zero-point terms. A learned potential proposed the structures, r²SCAN+rVV10 converged them, and any other method is a single point on those. This sort of step missed our check against measurements. Against 10 barriers from the gas to the dissociation of H₂, CH₄ and NH₃ on elemental metals, derived from experiments, r²SCAN+rVV10 was off by 0.34 eV on average (55% of their mean size), and too low in 9. Of 24 differences over 0.3 eV between those cases, r²SCAN+rVV10 had the right sign in 24, and was off by 0.26 eV (35%) on average. Most of the references are for a rigid face, where ours relaxes. That of H₂ on Ru is on the way in from the gas, where ours is a later saddle. No precursor was checked. RPBE has no dispersion term, so can put a state that dispersion binds, as it does a large adsorbed molecule, far too high. The methods' agreement is therefore also counted without it."}, {"for": ["1"], "about": "Plane-wave PAW DFT on slabs in the DFT code, with no zero-point terms. A learned potential proposed the structures, r²SCAN+rVV10 converged them, and any other method is a single point on those. This sort of step hasn't been checked against measurements. Where 17 of our saddles' energies from the gas were set against experiments, mostly for small molecules on silicon and metals, r²SCAN+rVV10 was off by 0.38 eV on average (70% of their mean size), and too low in 16. On the same structures the error was 0.30 eV (55%) in rev-vdW-DF2, 0.28 eV (51%) in RPBE. RPBE has no dispersion term, so can put a state that dispersion binds, as it does a large adsorbed molecule, far too high. The methods' agreement is therefore also counted without it."}], "members": [{"member": "0", "note": "Its own record lists a doubt.", "r²SCAN+rVV10": 0.01, "rev-vdW-DF2": 0.03, "RPBE": 0.07}, {"member": "1", "r²SCAN+rVV10": 0.7, "rev-vdW-DF2": 0.78, "RPBE": 0.81}], "agreement": {"margin": 0.03, "all methods but RPBE": {"on_each_member's_sign": {"agree": 1, "disagree": 0, "too_close_to_tell": 1}, "on_each_pair's_order": {"agree": 1, "disagree": 0}}, "all methods": {"on_each_member's_sign": {"agree": 1, "disagree": 0, "too_close_to_tell": 1}, "on_each_pair's_order": {"agree": 1, "disagree": 0}}, "rev-vdW-DF2 against r²SCAN+rVV10": {"on_each_member's_sign": {"agree": 1, "disagree": 0, "too_close_to_tell": 1}, "on_each_pair's_order": {"agree": 1, "disagree": 0}, "mean_difference": 0.05, "mean_absolute_difference_as_percent_of_the_mean_size": 14.1, "mean_absolute_difference_in_changes_between_members_as_percent_of_their_mean_size": 8.7}, "RPBE against r²SCAN+rVV10": {"on_each_member's_sign": {"agree": 1, "disagree": 0, "too_close_to_tell": 1}, "on_each_pair's_order": {"agree": 1, "disagree": 0}, "mean_difference": 0.085, "mean_absolute_difference_as_percent_of_the_mean_size": 23.9, "mean_absolute_difference_in_changes_between_members_as_percent_of_their_mean_size": 7.2}}}, {"quantity": "the largest rise on the whole way from the reactants to the products, any desorption included, in eV", "methods_and_checks": [{"for": ["0"], "about": "Plane-wave PAW DFT on slabs in the DFT code, with no zero-point terms. A learned potential proposed the structures, r²SCAN+rVV10 converged them, and any other method is a single point on those. This sort of step missed our check against measurements. Against 10 barriers from the gas to the dissociation of H₂, CH₄ and NH₃ on elemental metals, derived from experiments, r²SCAN+rVV10 was off by 0.34 eV on average (55% of their mean size), and too low in 9. Of 24 differences over 0.3 eV between those cases, r²SCAN+rVV10 had the right sign in 24, and was off by 0.26 eV (35%) on average. Most of the references are for a rigid face, where ours relaxes. That of H₂ on Ru is on the way in from the gas, where ours is a later saddle. No precursor was checked. RPBE has no dispersion term, so can put a state that dispersion binds, as it does a large adsorbed molecule, far too high. The methods' agreement is therefore also counted without it."}, {"for": ["1"], "about": "Plane-wave PAW DFT on slabs in the DFT code, with no zero-point terms. A learned potential proposed the structures, r²SCAN+rVV10 converged them, and any other method is a single point on those. This sort of step hasn't been checked against measurements. Where 17 of our saddles' energies from the gas were set against experiments, mostly for small molecules on silicon and metals, r²SCAN+rVV10 was off by 0.38 eV on average (70% of their mean size), and too low in 16. On the same structures the error was 0.30 eV (55%) in rev-vdW-DF2, 0.28 eV (51%) in RPBE. RPBE has no dispersion term, so can put a state that dispersion binds, as it does a large adsorbed molecule, far too high. The methods' agreement is therefore also counted without it."}], "members": [{"member": "0", "note": "Its own record lists a doubt.", "r²SCAN+rVV10": 0.01, "rev-vdW-DF2": 0.12, "RPBE": 2.01}, {"member": "1", "r²SCAN+rVV10": 0.7, "rev-vdW-DF2": 0.78, "RPBE": 0.81}], "agreement": {"margin": 0.03, "all methods but RPBE": {"on_each_member's_sign": {"agree": 1, "disagree": 0, "too_close_to_tell": 1}, "on_each_pair's_order": {"agree": 1, "disagree": 0}}, "all methods": {"on_each_member's_sign": {"agree": 1, "disagree": 0, "too_close_to_tell": 1}, "on_each_pair's_order": {"agree": 0, "disagree": 1}}, "rev-vdW-DF2 against r²SCAN+rVV10": {"on_each_member's_sign": {"agree": 1, "disagree": 0, "too_close_to_tell": 1}, "on_each_pair's_order": {"agree": 1, "disagree": 0}, "mean_difference": 0.095, "mean_absolute_difference_as_percent_of_the_mean_size": 26.8, "mean_absolute_difference_in_changes_between_members_as_percent_of_their_mean_size": 4.3}, "RPBE against r²SCAN+rVV10": {"on_each_member's_sign": {"agree": 1, "disagree": 0, "too_close_to_tell": 1}, "on_each_pair's_order": {"agree": 0, "disagree": 1}, "mean_difference": 1.05, "mean_absolute_difference_as_percent_of_the_mean_size": 297.2, "mean_absolute_difference_in_changes_between_members_as_percent_of_their_mean_size": 273.9}}}, {"quantity": "the reaction energy, in eV", "methods_and_checks": [{"for": ["0"], "about": "Plane-wave PAW DFT on slabs in the DFT code, with no zero-point terms. A learned potential proposed the structures, r²SCAN+rVV10 converged them, and any other method is a single point on those. This sort of step missed our check against measurements. Against 10 barriers from the gas to the dissociation of H₂, CH₄ and NH₃ on elemental metals, derived from experiments, r²SCAN+rVV10 was off by 0.34 eV on average (55% of their mean size), and too low in 9. Of 24 differences over 0.3 eV between those cases, r²SCAN+rVV10 had the right sign in 24, and was off by 0.26 eV (35%) on average. Most of the references are for a rigid face, where ours relaxes. That of H₂ on Ru is on the way in from the gas, where ours is a later saddle. No precursor was checked. RPBE has no dispersion term, so can put a state that dispersion binds, as it does a large adsorbed molecule, far too high. The methods' agreement is therefore also counted without it."}, {"for": ["1"], "about": "Plane-wave PAW DFT on slabs in the DFT code, with no zero-point terms. A learned potential proposed the structures, r²SCAN+rVV10 converged them, and any other method is a single point on those. This sort of step hasn't been checked against measurements. Where 17 of our saddles' energies from the gas were set against experiments, mostly for small molecules on silicon and metals, r²SCAN+rVV10 was off by 0.38 eV on average (70% of their mean size), and too low in 16. On the same structures the error was 0.30 eV (55%) in rev-vdW-DF2, 0.28 eV (51%) in RPBE. RPBE has no dispersion term, so can put a state that dispersion binds, as it does a large adsorbed molecule, far too high. The methods' agreement is therefore also counted without it."}], "members": [{"member": "0", "note": "Its own record lists a doubt.", "r²SCAN+rVV10": -1.82, "rev-vdW-DF2": -1.16, "RPBE": 0.74}, {"member": "1", "r²SCAN+rVV10": 0.5, "rev-vdW-DF2": 0.54, "RPBE": 0.57}], "agreement": {"margin": 0.03, "all methods but RPBE": {"on_each_member's_sign": {"agree": 2, "disagree": 0}, "on_each_pair's_order": {"agree": 1, "disagree": 0}}, "all methods": {"on_each_member's_sign": {"agree": 1, "disagree": 1}, "on_each_pair's_order": {"agree": 0, "disagree": 1}}, "rev-vdW-DF2 against r²SCAN+rVV10": {"on_each_member's_sign": {"agree": 2, "disagree": 0}, "on_each_pair's_order": {"agree": 1, "disagree": 0}, "mean_difference": 0.35, "mean_absolute_difference_as_percent_of_the_mean_size": 30.2, "mean_absolute_difference_in_changes_between_members_as_percent_of_their_mean_size": 26.7}, "RPBE against r²SCAN+rVV10": {"on_each_member's_sign": {"agree": 1, "disagree": 1}, "on_each_pair's_order": {"agree": 0, "disagree": 1}, "mean_difference": 1.31, "mean_absolute_difference_as_percent_of_the_mean_size": 113.4, "mean_absolute_difference_in_changes_between_members_as_percent_of_their_mean_size": 107.3}}}]}